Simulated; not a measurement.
{"formula": "LaIr4B4", "space_group": "P4_2/n", "property": "surface energy and work function", "of": {"face": "(1 0 0)", "termination": "half a plane of La, with Ir at 0.84 Å beneath it as cut"}, "method": {"name": "r²SCAN on a slab", "program": "dft", "known_error": "In our r²SCAN tests, work functions were 0.2 eV too low on average and up to 0.7 (37 faces of 16 crystals), and five elements' mean surface energies within 21% of measurement; compounds' are untested."}, "notes": ["The surface stress is rough: in our test on one face of a metal, it went from 0.8 to 1.9 N/m with the mesh and the thickness.", "The cut leaves half of one plane on each side, and a face that ends in a whole plane can have very different values.", "The cut breaks 19.6 Ir–Ir (2.89 to 2.98 Å), 19.6 La–B (2.93 to 3.45 Å), 13.1 La–Ir (3.17 to 3.28 Å), 6.5 Ir–B (2.12 Å) and 3.3 La–La (3.96 Å) bonds per nm², for the two new faces together.", "The slab is bare and stoichiometric. A learned potential (PET-OMat) chose its cut and starting positions, from which r²SCAN relaxed it. A reconstruction may have been missed, and no other thickness was tried.", "The values leave out spin–orbit coupling.", "The remaining notes are on the crystal's structure and ground state.", "A real form can lie above another if it is made at high pressure or temperature. DFT can also misrank two forms, as r²SCAN puts rutile above anatase, and hcp Co above bcc."], "caution": "The crystal's structure or ground state is in some doubt; see the notes after the results.", "values": {"surface_energy_J_per_m2": 1.71, "work_function_eV": 3.11, "tensile_surface_stress_averaged_over_directions_N_per_m": -0.1, "outer_atoms_move_out_from_slab_middle_A": {"La": -0.26}}, "structure": {"origin_choice": 2, "cell": {"a": 7.717, "c": 3.96}, "sites": [["La", "2a", 0.25, 0.25, 0.25], ["Ir", "8g", 0.0909, 0.6408, 0.1438], ["B", "8g", 0.0296, 0.9082, 0.1445]], "relaxed_in": "r²SCAN", "starting_structure": "a measured one from the Crystallography Open Database", "slab": {"atoms": 72, "thickness_A": 15.4, "surface_cell": {"a": 7.72, "b": 7.92, "gamma": 90.0}}}, "ground_state": {"method": "r²SCAN", "program": "dft", "energy_above_hull_meV_per_atom": 10, "magnetic_order": "none"}, "notes_on_the_results": {"notes": ["Another cut of this face gives 1.87 J/m², as the mean of its two sides.", "The remaining notes are on the crystal's structure and ground state.", "The crystal lies 10 meV per atom above another structure of this formula, one from our own calculations in space group P-1."]}, "run_times": {"this_property": ["The learned potential PET-OMat, first guess at the structure, which DFT may not use (18 atoms): 10 s on 4 vCPUs (AMD EPYC).", "The learned potential PET-OMat, screening and relaxations of candidate slabs, 3 runs (at most 112 atoms): from 77 s (1 face) to 8.0 min (13 faces) on 16 vCPUs (AMD EPYC), summing to 12 min.", "r²SCAN relaxation in a fixed cell, 4 runs (cell with vacuum, 7 steps): from 1.7 min (36 atoms, 50 k-points) to 2.8 min (90 atoms, 20 k-points) on 16 vCPUs (AMD EPYC), summing to 8.7 min.", "r²SCAN single point, 8 runs: from 26 s (18 atoms, 882 k-points) to 2.3 min (90 atoms, 42 k-points, cell with vacuum) on 16 vCPUs (AMD EPYC), summing to 10 min.", "Together these used 8.1 vCPU-hours.", "These runs were for 4 cuts of its faces together."]}}